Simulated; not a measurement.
{"formula": "MgCdZn2Se4", "space_group": "I-42m", "property": "point defect", "of": {"defect": "Cd on Zn's site"}, "method": {"name": "HSE06 supercell at one k-point, with the atoms held where r²SCAN+rVV10 left them after a search in PBEsol, and corrected for its size", "program": "VASP 6.6.1, with our DFT code for the band gap and the permittivities, and pydefect 0.10.1 for the correction"}, "notes": ["Charges from +2 to −2 were calculated, in a supercell of 48 atoms whose images lie 10.9 Å apart. There, at one mean-value k-point, away from Γ, VASP relaxed 15 defect structures with PBEsol, and then, with r²SCAN+rVV10, the best at each charge that the defect held. A relaxation stops, often at its first step in the second functional, once it is predicted to gain under 4 meV more in the first or 8 meV in the second, and that gain is counted. One that runs out of steps may have up to 50 meV left. The size correction (after Kumagai and Oba) uses a static permittivity of 8.7 to 8.8 by axis.", "VASP then ran HSE06 on one of the defect's structures and on the perfect cell, with the atoms held. Those are the states that were stable in r²SCAN or might become so, and the hybrid hasn't tested any other charge. The valence-band top is the perfect cell's highest level, moved by r²SCAN's step from its k-point to the true top, and the gap of 2.4 eV is HSE06's by our DFT code.", "An electron that might trap itself beside it wasn't sought. Only the nearest neighbours are listed, so longer bonds may be left out.", "The remaining notes are on the crystal's structure and ground state.", "The gap in r²SCAN+rVV10 is typically 20 to 30% too narrow, by our tests."], "caution": "Some of these results are doubtful; see the notes after them.", "values": {"host_band_gap_eV": 2.43, "stable_charges": [0], "transition_levels": []}, "structure": {"cell": {"a": 5.795, "c": 11.774}, "sites": [["Mg", "2a", 0, 0, 0], ["Cd", "2b", 0, 0, 0.5], ["Zn", "4d", 0, 0.5, 0.25], ["Se", "8i", 0.2438, 0.2438, 0.1343]], "relaxed_in": "r²SCAN+rVV10", "starting_structure": "a calculated one from the Alexandria database"}, "ground_state": {"method": "r²SCAN+rVV10", "program": "our DFT code", "energy_above_hull_meV_per_atom": 22, "magnetic_order": "none"}, "notes_on_the_results": {"notes": ["The defect is neutral at every Fermi level, with no level found in the gap. No positive state was found to be stable in the gap. No negative state was found to be stable in the gap.", "Counting from the valence-band top, the study from r²SCAN+rVV10's energies, in the same gap, has no level in the gap.", "At a charge of 0, it has 4 Se at 2.62 Å, where Zn had 4 Se at 2.46 Å.", "HSE06 often makes so wide a gap too narrow, by a few tenths of an eV or, in the widest, by over 2 eV, so levels may lie further from one edge or both than is given, and one just inside the true gap may be missed."], "on_the_method": {"known_error": "This sort of defect wasn't checked systematically, but donors' levels deeper than 0.1 eV were 0.3 eV from measured ones on average, and anion vacancies' 0.5 eV."}}, "run_times": {"this_property": ["Our DFT code, r²SCAN single point, 2 runs (8 atoms): 9 s (75 k-points) and 13 s (200 k-points) on 4 vCPUs (AMD EPYC).", "Our DFT code, r²SCAN single point with band energies, 2 runs (8 atoms, 75 k-points): 9 s (bands at 3 k-points) and 21 s (bands at 49 k-points) on 4 vCPUs (AMD EPYC).", "Our DFT code, HSE06 single point with band energies (8 atoms, 75 k-points, bands at 1 k-point): 51 s on 16 vCPUs (AMD EPYC).", "Our DFT code, r²SCAN single point with band energies (8 atoms, 5×5×5 k-mesh, bands at 4 k-points): 11 s on 4 vCPUs (AMD EPYC).", "Our DFT code, r²SCAN DFPT Γ-point phonons, permittivity and Born charges with their ground state (8 atoms, 75 k-points, 6×6×6 k-mesh for the density and further k-points of its own for the field's response): 40 s on 16 vCPUs (AMD EPYC).", "pydefect, finite-size charge corrections, 15 runs: 2 to 3 s each on 4 vCPUs (AMD EPYC), summing to 37 s.", "Its runs, timed or not, include those on the perfect crystal, and the semilocal search for the defect's structures."]}}